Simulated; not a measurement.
{"formula": "MgGa2TeSe3", "space_group": "P1", "property": "surface energy and band edges", "of": {"face": "(1 0 -1)", "terminations": ["Mg, with Se at 0.61 Å beneath it as cut", "Te, with Ga at 0.79 Å beneath it as cut"]}, "method": {"name": "r²SCAN+rVV10 on a slab", "program": "dft"}, "notes": ["The cut breaks 2.7 Ga–Se (2.43 Å), 2.7 Mg–Se (2.58 Å) and 2.7 Mg–Te (2.79 Å) bonds per nm², for the two new faces together.", "The slab's two sides differ, so its energy and stress are their means, and any pair of numbers is in the order of the terminations.", "The slab is bare and stoichiometric. A learned potential (PET-OMat) chose its cut.", "The values leave out spin–orbit coupling.", "The remaining notes are on the crystal's structure and ground state.", "The gap in r²SCAN+rVV10 is typically 20 to 30% too narrow, by our tests.", "With spin–orbit coupling a gap in r²SCAN+rVV10 is usually too narrow, so it needn't be nearer the real one than the gap without."], "caution": "Some of these results are doubtful; see the notes after them.", "structure": {"cell": {"a": 5.793, "b": 5.902, "c": 6.788, "alpha": 114.2, "beta": 114.46, "gamma": 91.08}, "sites": [["Mg", "1a", 0, 0, 0], ["Ga", "1a", 0.2162, 0.741, 0.4792], ["Ga", "1a", 0.4719, 0.5121, 0.9875], ["Te", "1a", 0.5948, 0.1405, 0.7038], ["Se", "1a", 0.0963, 0.6036, 0.7213], ["Se", "1a", 0.3761, 0.402, 0.2564], ["Se", "1a", 0.8447, 0.8723, 0.2533]], "relaxed_in": "r²SCAN+rVV10", "starting_structure": "a calculated one from the Open Quantum Materials Database", "slab": {"atoms": 28, "thickness_A": 20.4, "surface_cell": {"a": 5.9, "b": 6.86, "gamma": 114.9}}}, "values": {"mean_surface_energy_J_per_m2": null, "ionisation_energy_eV": null, "electron_affinity_eV": null}, "ground_state": {"method": "r²SCAN+rVV10", "program": "dft", "energy_above_hull_meV_per_atom": 23, "magnetic_order": "none"}, "notes_on_the_results": {"notes": ["As cut, the slab has an electric field inside, from a polar cut or from charge that passes between its sides, and it wasn't relaxed. Another termination of this face needn't have one. Such a field tilts a slab's levels, and makes its energy depend on its thickness. So its figures are unreliable, and none is given as a value."], "on_the_method": {"known_error": "None applies, since it gives no value."}}, "run_times": {"this_property": ["The learned potential PET-OMat, first guess at the structure, which DFT may not use (7 atoms): 9 s on 4 vCPUs (AMD EPYC).", "The learned potential PET-OMat, screening and relaxations of candidate slabs, 6 runs (at most 128 atoms): from 42 s (1 face) to 2.6 min (12 faces) on 16 vCPUs, summing to 8.6 min.", "r²SCAN+rVV10 single point, 40 runs: from 8 s (14 atoms, 40 k-points) to 6.3 min (56 atoms, 50 k-points, cell with vacuum) on 16 vCPUs, summing to 63 min.", "r²SCAN+rVV10 single point, 5 runs (7 atoms): from 15 s to 16 s (both of those: 60 k-points) on 4 vCPUs (Intel Xeon), summing to 76 s.", "r²SCAN+rVV10 relaxation in a fixed cell, 5 runs (cell with vacuum): from 37 s (42 atoms, 6 k-points, 8 steps) to 17 min (56 atoms, 28 k-points, 20 steps) on 16 vCPUs, summing to 28 min.", "r²SCAN+rVV10 single point with band energies (56 atoms, 15 k-points, bands at 22 k-points, cell with vacuum): 3.1 min on 16 vCPUs (Intel Xeon).", "r²SCAN+rVV10 single point with band energies, 2 runs (7 atoms, bands at 1 k-point): 11 s (45 k-points) and 18 s (4×4×4 k-mesh) on 4 vCPUs (Intel Xeon).", "HSE06 single point with band energies (7 atoms, 4×4×4 k-mesh, bands at 1 k-point): 34 s on 16 vCPUs (AMD EPYC).", "HSE06 single point, 2 runs (42 atoms, cell with vacuum): 93 s (6 k-points) and 12 min (8 k-points) on 16 vCPUs.", "Together these used 31 vCPU-hours.", "These runs were for 12 cuts of its faces together."]}}